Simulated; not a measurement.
{"formula": "Ho2CoIn8", "space_group": "P4/mmm", "property": "relaxed structure and formation energy", "method": {"name": "r²SCAN", "program": "our DFT code", "known_error": "On magnetic metals in our tests, it missed measured formation enthalpies by 0.08 eV per atom and volumes by 2% on average. Its competing phases and elements may have used one too. Put on one zero, their energies agreed within 0.13 meV per atom in nine of ten, but about one magnetic run in fifty ended in another state."}, "notes": ["A learned potential took the relaxation's first steps, and DFT finished it. No distortion of lower symmetry was looked for, except any that an order of spins or orbitals brings, so the crystal may be unstable against one.", "The hull is built from a list of measured and predicted phases of these elements, in the same method. Most of those were relaxed by a learned potential and then loosely by DFT, which in a few left the potential's cell as it was.", "The states at the Fermi level are averaged over about 0.1 eV.", "A label such as In1 counts that element's sites, in the structure's order.", "Our list of phases has no other structure of this formula, so none was compared.", "Ho is calculated as trivalent, with its 4f electrons held in the core, so their moment and levels are left out. Its PAW file is pslibrary's, regenerated with an added f projector that was set by agreement with VASP.", "Holding 4f in the core leaves false steps in formation energy from one lanthanide to the next. The energy above the hull mostly cancels these steps. r²SCAN puts the magnetic metals Cr, Fe and Co too low in energy beside many of their compounds, so one that has been made can seem unstable, most of all where that element is among its competing phases. In our tests, the formation energies of CoSb, Co₂P, Zr₂Co, HfCo₂, FeGe, FeSi and Cr₃Si lay about 0.1 to 0.2 eV per atom above measured ones, but those of Pt's alloys with Cr or Fe (CrPt₃, FePt, FePt₃ and Fe₃Pt) lay about as far below. A frozen 4f shell overstates the lanthanides' contraction. In our r²SCAN tests against measured cells, insulators' volumes were typically 2% too large with Pr or Nd and 1 to 2% too small with Dy to Tm, against 0.5% too large with Y, La or Lu."], "caution": "Some of these results are doubtful; see the notes after them.", "structure": {"cell": {"a": 4.549, "c": 12.038}, "sites": [["Ho", "2g", 0, 0, 0.307], ["Co", "1a", 0, 0, 0], ["In", "2e", 0, 0.5, 0.5], ["In", "2h", 0.5, 0.5, 0.3065], ["In", "4i", 0, 0.5, 0.1192]], "relaxed_in": "r²SCAN", "before_relaxation": {"source": "a calculated one from the Materials Project", "space_group": "P4/mmm", "cell": {"a": 4.645, "c": 11.961}, "sites": [["Ho", "2g", 0, 0, 0.3058], ["Co", "1a", 0, 0, 0], ["In", "2e", 0, 0.5, 0.5], ["In", "2h", 0.5, 0.5, 0.3039], ["In", "4i", 0, 0.5, 0.1198]]}}, "values": {"formation_energy_eV_per_atom": -0.381, "energy_above_hull_meV_per_atom": 0, "band_gap_eV": 0.0, "states_at_fermi_level_per_eV_per_atom": 0.37, "unenhanced_sommerfeld_coefficient_mJ_per_K2_per_mol_of_atoms": 0.87, "density_g_per_cm3": 8.72, "volume_Å3_per_atom": 22.64, "magnetic_order_without_4f_moments": "antiferromagnetic", "kind_of_order_is_decided_in_this_method": false, "net_moment_without_4f_moments_μB_per_formula_unit": 0.0, "dimensions_of_bonding": 3, "is_polar": false, "nearest_neighbours_Å": {"Co–In": 2.69, "In–In": 2.87, "Ho–In": 3.21}, "neighbours": {"Ho": "12 In (4 at 3.21, 4 at 3.22 and 4 at 3.25 Å)", "Co": "8 In at 2.69 Å [cube]", "In1": "8 In (4 at 3.22 and 4 at 3.26 Å) and 4 Ho at 3.25 Å [cuboctahedron]", "In2": "8 In (4 at 3.20 and 4 at 3.26 Å) and 4 Ho at 3.22 Å [cuboctahedron]", "In3": "2 Co at 2.69 Å, 7 In (1 at 2.87, 2 at 3.20 and 4 at 3.22 Å) and 2 Ho at 3.21 Å"}, "shortest_distances_of_other_pairs_Å": {"Ho–Co": 3.7}, "lowest_mixture_of_other_formulas": [{"formula": "HoCoIn5", "space_group": "P4/mmm", "share_of_atoms": 0.636, "formation_energy_eV_per_atom": -0.301, "structure_is_from": "the Materials Project"}, {"formula": "HoIn3", "space_group": "Pm-3m", "share_of_atoms": 0.364, "formation_energy_eV_per_atom": -0.515, "structure_is_from": "the Materials Project"}], "energy_above_that_mixture_meV_per_atom": -2}, "notes_on_the_results": {"notes": ["The formation energy is relative to hcp Ho (taken without spin, though weak 5d moments would lower it by about 20 meV per atom), ferromagnetic fcc Co (lower in r²SCAN than its usual form) and tetragonal In.", "The relaxed crystal is itself among the listed phases, one from the Materials Project, and the Materials Project or the COD lists a sample in its space group.", "The magnetic order is undecided, since the lowest states are too close to rank with confidence. Only some starts reach its moments, and DFT often gives such a metal moments that the real one lacks, so this one's may not be real."]}, "run_times": {"relaxation_and_ground_state": ["The learned potential PET-OMat, first guess at the structure, which DFT may not use (11 atoms): 6 s on 4 vCPUs (AMD EPYC).", "Our DFT code, r²SCAN single point, 7 runs (11 atoms): from 15 s (128 k-points, light settings) to 29 s (400 k-points) on 4 vCPUs (AMD EPYC), summing to 2.7 min.", "Our DFT code, r²SCAN single point, 6 runs (22 atoms, spin-polarised): from 15 s (64 k-points, light settings) to 49 s (200 k-points) on 16 vCPUs (AMD EPYC), summing to 2.7 min.", "Our DFT code, r²SCAN relaxation, 4 runs (11 atoms, 144 k-points, spin-polarised): from 14 s (2 steps) to 22 s (5 steps) on 16 vCPUs (AMD EPYC), summing to 72 s.", "Our DFT code, r²SCAN single point with band energies (22 atoms, 200 k-points, bands at 91 k-points, spin-polarised): 97 s on 16 vCPUs (AMD EPYC).", "Together these used 99 vCPU-minutes."]}}